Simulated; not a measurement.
{"formula": "Ce(NH3)6(BH4)3", "space_group": "P2_12_12", "property": "Bader charges", "method": {"name": "r²SCAN+rVV10, with Bader's analysis of the density", "program": "our DFT code", "known_error": "In our tests on over 100 crystals, our DFT code's and VASP's mean charges of an element differed by 0.01 e in the median, and by about 0.3 e at most, in perchlorates, where our DFT code's match a calculation with all the electrons."}, "notes": ["Sites are numbered by element in the order of the structure's list, and are given only where an element's atoms differ by 0.05 e or more.", "A Bader charge is not an oxidation state: in a salt it's usually smaller, and in an alloy it also counts how the atoms share the space.", "Our own script averages the atoms' charges, and gives any maximum of the density on a bond between two like atoms of a non-metal or metalloid to those atoms.", "The remaining notes are on the crystal's structure and ground state.", "r²SCAN leaves the 4f electron of trivalent Ce at the Fermi level, which can make an insulator a metal. A partly filled 4f shell has several states in r²SCAN, and a calculation can end in one that is up to 0.1 eV per atom above the lowest.", "r²SCAN+rVV10 can choose the wrong magnetic order, or give one to a crystal that really has none."], "caution": "The crystal's structure or ground state is in some doubt; see the notes after the results.", "structure": {"cell": {"a": 8.927, "b": 10.196, "c": 6.916}, "sites": [["N", "4c", 0.1438, 0.1406, 0.3698], ["N", "4c", 0.1689, 0.8302, 0.3071], ["N", "4c", 0.2088, 0.5335, 0.9796], ["H", "4c", 0.0089, 0.709, 0.7202], ["H", "4c", 0.0557, 0.1061, 0.7784], ["H", "4c", -0.012, 0.5967, 0.2929], ["H", "4c", 0.0559, 0.2385, 0.9881], ["H", "4c", 0.0969, 0.1429, 0.5042], ["H", "4c", 0.116, 0.7424, 0.3268], ["H", "4c", 0.1111, 0.5081, 0.4996], ["H", "4c", 0.1397, 0.4867, 0.885], ["H", "4c", 0.1374, 0.8277, 0.8823], ["H", "4c", 0.1792, 0.6297, 0.9705], ["H", "4c", 0.1743, 0.5035, 0.1129], ["H", "4c", 0.1924, 0.865, 0.4417], ["H", "4c", 0.1439, 0.2357, 0.3245], ["H", "4c", 0.2295, 0.3079, 0.7512], ["H", "4c", 0.2469, 0.6152, 0.6088], ["Ce", "2a", 0, 0, 0.1064], ["B", "2b", 0, 0.5, 0.3976], ["B", "4c", 0.0091, 0.7959, 0.8393]], "relaxed_in": "r²SCAN+rVV10", "starting_structure": "a calculated one from the Open Quantum Materials Database"}, "values": {"mean_charges_e": {"N": -1.18, "H": -0.01, "Ce": 2.14, "B": 1.77}, "charges_of_unlike_sites_e": {"H1": -0.63, "H2": -0.64, "H3": -0.65, "H4": -0.63, "H5": 0.41, "H6": 0.41, "H7": -0.65, "H8": 0.39, "H9": -0.63, "H10": 0.4, "H11": 0.42, "H12": 0.39, "H13": 0.4, "H14": 0.41, "H15": 0.41}, "mean_basin_volumes_Å3": {"N": 15.4, "H": 6.4, "Ce": 18.0, "B": 3.7}}, "ground_state": {"method": "r²SCAN+rVV10", "program": "our DFT code", "energy_above_hull_meV_per_atom": 0, "magnetic_order": "ferromagnetic", "kind_of_order_is_decided_in_this_method": false}, "notes_on_the_results": {"notes": ["The remaining notes are on the crystal's structure and ground state.", "The magnetic order is undecided, since the lowest states are too close to rank with confidence.", "Beside the open 4f shell of trivalent Ce, the gap in r²SCAN+rVV10 usually opens at the 4f levels, and one of this size was typically a third of HSE06's in our tests."]}, "run_times": {"this_property": ["Our DFT code, r²SCAN+rVV10 single point with Bader charges (80 atoms, 72 k-points, spin-polarised): 4.7 min on 16 vCPUs (Intel Xeon)."]}}